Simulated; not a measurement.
{"formula": "Li6CoV(CO3)2(PO4)2", "space_group": "Pm", "property": "relaxed structure and formation energy", "method": {"name": "r²SCAN+U (U = 2.3 eV on Co and 1 eV on V)", "program": "dft", "known_error": "On oxides and halides with a U in our tests, it missed measured formation enthalpies by 0.03 eV per atom and volumes by 1% on average. Its competing phases and elements may have used any of our builds. Put on one zero, their energies agreed within 0.13 meV per atom in nine of ten, but about one magnetic run in fifty ended in another state."}, "notes": ["A learned potential took the relaxation's first steps, and DFT finished it. No distortion of lower symmetry was looked for, except any that an order of spins or orbitals brings, so the crystal may be unstable against one.", "The hull is built from a list of measured and predicted phases of these elements, in the same method. Most of those were relaxed by a learned potential and then loosely by DFT, which in a few left the potential's cell as it was.", "The energies of the metals with a U, and of O₂, F₂ and Cl₂, each have a shift that is fitted to measured formation enthalpies.", "A label such as Li1 counts that element's sites, in the structure's order.", "Its gap is called direct or indirect in the zone of the magnetic cell, which is twice as large as the crystal's primitive cell and folds its bands.", "In our tests on oxides, the gap in r²SCAN with a U missed measured ones by 0.5 eV on average, and was about as often too wide as too narrow.", "r²SCAN+U can choose the wrong magnetic order, or give one to a crystal that really has none."], "caution": "Some of these results are doubtful; see the notes after them.", "structure": {"cell": {"a": 4.912, "b": 6.44, "c": 8.409, "beta": 96.38}, "sites": [["Li", "1a", 0, 0, 0], ["Li", "1b", 0.3994, 0.5, 0.2077], ["Li", "2c", 0.4682, 0.2296, 0.8288], ["Li", "2c", 0.9334, 0.2671, 0.3798], ["Co", "1a", 0.4135, 0, 0.4349], ["V", "1b", 0.99, 0.5, 0.778], ["C", "1a", 0.5285, 0, 0.1449], ["C", "1b", 0.8674, 0.5, 0.067], ["P", "1a", 0.9338, 0, 0.6949], ["P", "1b", 0.468, 0.5, 0.5131], ["O", "1a", 0.038, 0, 0.5308], ["O", "1a", 0.2775, 0, 0.1722], ["O", "1a", 0.5994, 0, 0.0025], ["O", "1a", 0.6159, 0, 0.6714], ["O", "1a", 0.7118, 0, 0.2685], ["O", "1b", 0.118, 0.5, 0.0367], ["O", "1b", 0.3661, 0.5, 0.6778], ["O", "1b", 0.6817, 0.5, 0.945], ["O", "1b", 0.7852, 0.5, 0.535], ["O", "1b", 0.8022, 0.5, 0.2102], ["O", "2c", 0.0406, 0.1842, 0.8011], ["O", "2c", 0.3608, 0.3132, 0.4083]], "relaxed_in": "r²SCAN+U (U = 2.3 eV on Co and 1 eV on V)", "before_relaxation": {"source": "a calculated one from the Materials Project", "space_group": "Pm", "cell": {"a": 5.002, "b": 6.541, "c": 8.498, "beta": 96.33}, "sites": [["Li", "1a", 0, 0, 0], ["Li", "1b", 0.4106, 0.5, 0.2096], ["Li", "2c", 0.4742, 0.2277, 0.828], ["Li", "2c", 0.9401, 0.2686, 0.3822], ["Co", "1a", 0.4179, 0, 0.4355], ["V", "1b", 0.9976, 0.5, 0.7787], ["C", "1a", 0.5283, 0, 0.1456], ["C", "1b", 0.8776, 0.5, 0.0696], ["P", "1a", 0.9405, 0, 0.6934], ["P", "1b", 0.4755, 0.5, 0.5155], ["O", "1a", 0.0449, 0, 0.5294], ["O", "1a", 0.279, 0, 0.173], ["O", "1a", 0.5992, 0, 0.0032], ["O", "1a", 0.6254, 0, 0.6699], ["O", "1a", 0.7099, 0, 0.2693], ["O", "1b", 0.1263, 0.5, 0.0392], ["O", "1b", 0.3761, 0.5, 0.6807], ["O", "1b", 0.6927, 0.5, 0.9479], ["O", "1b", 0.7897, 0.5, 0.5364], ["O", "1b", 0.813, 0.5, 0.2127], ["O", "2c", 0.0459, 0.1833, 0.7993], ["O", "2c", 0.3687, 0.3137, 0.4115]]}}, "values": {"formation_energy_eV_per_atom": -2.238, "energy_above_hull_meV_per_atom": 72, "band_gap_eV": 1.38, "gap_is_direct": true, "least_direct_gap_eV": 1.38, "density_g_per_cm3": 2.9, "volume_Å3_per_atom": 10.17, "magnetic_order": "antiferromagnetic", "kind_of_order_is_decided_in_this_method": true, "net_moment_μB_per_formula_unit": 0.0, "dimensions_of_bonding": 3, "is_polar": true, "nearest_neighbours_Å": {"C–O": 1.28, "P–O": 1.52, "Li–O": 1.87, "Co–O": 2.04, "V–O": 2.06}, "neighbours": {"Li1 and Li2": "4 O at 1.87 to 2.10 Å [LiO₄, with angles of 70 to 131°; 1 more O at 2.74 to 2.80 Å]", "Li3 and Li4": "5 O at 2.11 to 2.20 Å", "Co": "6 O at 2.04 to 2.24 Å [CoO₆ octahedron, angles 60 to 109°]", "V": "6 O at 2.06 to 2.20 Å [VO₆ octahedron, angles 60 to 109°]", "C1 and C2": "3 O at 1.28 to 1.30 Å", "P1 and P2": "4 O at 1.52 to 1.55 Å", "O1, O4 and O12": "1 P at 1.52 to 1.55 Å, 1 Co at 2.04 to 2.12 Å and 2 Li at 2.10 to 2.17 Å", "O2": "1 C at 1.28 Å, 1 Li at 1.87 Å and 1 Co at 2.24 Å", "O3 and O10": "1 C at 1.28 Å and 3 Li at 1.97 to 2.13 Å", "O5": "1 C at 1.30 Å, 1 Co at 2.14 Å and 2 Li at 2.19 Å", "O6": "1 C at 1.28 Å, 1 Li at 1.88 Å and 1 V at 2.20 Å", "O7, O9 and O11": "1 P at 1.52 to 1.55 Å, 1 V at 2.06 to 2.18 Å and 2 Li at 2.08 to 2.18 Å", "O8": "1 C at 1.29 Å, 1 V at 2.18 Å and 2 Li at 2.20 Å"}, "shortest_distances_of_other_pairs_Å": {"Li–Co": 2.91, "Li–V": 2.92, "Li–Li": 2.96}, "lowest_mixture_of_other_formulas": [{"formula": "Li3PO4", "space_group": "Pmn2_1", "share_of_atoms": 0.579, "formation_energy_eV_per_atom": -2.662, "structure_is_from": "the Materials Project"}, {"formula": "CoCO3", "space_group": "R-3c", "share_of_atoms": 0.192, "formation_energy_eV_per_atom": -1.523, "structure_is_from": "the Materials Project"}, {"formula": "LiV(CO3)2", "space_group": "R-3", "share_of_atoms": 0.136, "formation_energy_eV_per_atom": -1.974, "structure_is_from": "the Materials Project"}, {"formula": "V3O5", "space_group": "P-1", "share_of_atoms": 0.054, "formation_energy_eV_per_atom": -2.519, "structure_is_from": "the Materials Project"}, {"formula": "VPO4", "space_group": "Cmcm", "share_of_atoms": 0.027, "formation_energy_eV_per_atom": -2.574, "structure_is_from": "the Materials Project"}, {"formula": "C", "share_of_atoms": 0.011}], "energy_above_that_mixture_meV_per_atom": 72}, "notes_on_the_results": {"notes": ["Through its 4 to 5 O, each Li shares edges with 0 to 2 Li, 0 to 1 Co, 0 to 1 V and 0 to 1 P, and corners with 2 to 4 Li (Li–O–Li 100 to 104°), 1 to 2 Co, 1 to 2 V, 2 C and 0 to 3 P. Through its 6 O, Co shares edges with 2 Li and 1 C, and corners with 7 Li and 4 P. Through its 6 O, V shares edges with 2 Li and 1 C, and corners with 7 Li and 4 P. Through its 3 O, C1 shares an edge with 1 Co, and corners with 6 Li. Through its 3 O, C2 shares an edge with 1 V, and corners with 6 Li. Through its 4 O, each P shares an edge with 1 Li, and corners with 6 Li, 2 Co and 2 V.", "The formation energy is relative to bcc Li, Co's fitted energy, V's fitted energy, graphite, black P (measured enthalpies usually start from red P or else from white P, which lies higher) and O₂'s fitted energy.", "No other structure of this formula was found to lie lower.", "Occupations of the d shells' natural orbitals, out of 1 for each spin, with U = 2.3 eV on Co and 1 eV on V: Co, majority 1.00 × 4, 0.99 and minority 1.00, 0.99, 0.12, 0.10, 0.03; V, majority 0.99 × 2, 0.98, 0.15, 0.13 and minority 0.13, 0.11, 0.04, 0.03, 0.02.", "The electrons with a U may settle in several states, and this is the lowest that a search found in this cell."]}, "run_times": {"relaxation_and_ground_state": ["The learned potential PET-OMat, first guess at the structure, which DFT may not use (26 atoms): 19 s on 4 vCPUs (AMD EPYC).", "r²SCAN+U single point, 5 runs (26 atoms, 36 k-points): from 28 s (light settings) to 75 s (spin-polarised) on 4 vCPUs (Intel Xeon), summing to 3.9 min.", "r²SCAN+U single point, 16 runs (spin-polarised): from 11 s (26 atoms, 48 k-points, light settings) to 2.3 min (52 atoms, 72 k-points) on 16 vCPUs, summing to 7.9 min.", "r²SCAN+U search for the lowest filling of the orbitals, 2 runs (26 atoms, 12 k-points, spin-polarised, light settings): 4.8 to 14 min each on 4 vCPUs (Intel Xeon).", "r²SCAN+U search for the lowest filling of the orbitals (52 atoms, 8 k-points, spin-polarised, light settings): 90 s on 16 vCPUs (Intel Xeon).", "r²SCAN+U relaxation, 2 runs (26 atoms, spin-polarised): 28 s (36 k-points, 6 steps) and 74 s (72 k-points, 8 steps) on 16 vCPUs (Intel Xeon).", "r²SCAN+U single point (26 atoms, 40 k-points, spin-polarised): 63 s on 16 vCPUs (Intel Xeon).", "r²SCAN+U single point with band energies, 2 runs (52 atoms, 72 k-points, spin-polarised): 3.0 min (bands at 33 k-points) and 8.1 min (bands at 127 k-points) on 16 vCPUs (Intel Xeon).", "Together these used 7.7 vCPU-hours."]}}